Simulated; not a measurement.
{"formula": "CuAsS2", "space_group": "R-3", "property": "orbital make-up of the electronic states", "method": {"name": "r²SCAN, with Löwdin's projections of the states", "program": "our DFT code", "known_error": "In our tests on 61 crystals, our DFT code and VASP agreed within 0.05 eV on a centre and 1 point on a share nine times in ten, but another choice of orbitals often changes a share by 10 to 60% of itself, and typically moves a centre by 0.1 eV, or by 0.3 for an early metal's d and 0.7 for a metal's p."}, "notes": ["Our DFT code projects the states on free atoms' orbitals, made orthogonal by Löwdin's method, and our own script averages over energy, so counts and shares are approximate.", "A shell's centre is the mean energy of the middle 80% of its filled states, over all its element's atoms, and its marks are the means around their 10% and 90% points. Its count includes its share of the bonds, so a formally empty shell has one too.", "Energies are from the valence-band top, and states are counted down to −12 eV, or −17 for As 4s, As 4p and S 3p. A shell may have gaps between its marks, so its centre is a mean and needn't be a level. Weight in a distant band can pull a mark far out, and the centre too.", "The shares of the highest filled and the lowest empty state are means over any states that are degenerate with them. Those within 0.3 eV can differ, since a flatter band nearby can outweigh that state.", "The rest of the states lies in shells that aren't named, such as most elements' outer s, or in no orbital, as between the atoms. Most metals' empty p shells aren't projected on, so their neighbours' counts and shares take in part of that weight.", "The remaining notes are on the crystal's structure and ground state.", "r²SCAN puts Cu's and Ag's filled d levels too high, so such a compound's gap is typically 0.6 to 1.1 eV too narrow, and can close."], "caution": "The crystal's structure or ground state is in some doubt; see the notes after the results.", "values": {"filled_shells": {"Cu 3d": {"electrons_per_atom": 9.7, "centre_eV": -1.97, "lower_mark_eV": -3.7, "upper_mark_eV": -0.9}, "As 4s": {"electrons_per_atom": 1.8, "centre_eV": -10.99, "lower_mark_eV": -15.8, "upper_mark_eV": -3.1}, "As 4p": {"electrons_per_atom": 2.8, "centre_eV": null, "lower_mark_eV": null, "upper_mark_eV": -1.7}, "S 3p": {"electrons_per_atom": 4.6, "centre_eV": -3.83, "lower_mark_eV": -7.0, "upper_mark_eV": -0.9}}, "shares_within_0.3_eV_of_the_valence_band_top_percent": {"S 3p": 51, "Cu 3d": 39, "As 4p": 6, "As 4s": 2, "the rest": 3}, "shares_within_0.3_eV_of_the_conduction_band_bottom_percent": {"S 3p": 39, "As 4p": 34, "As 4s": 7, "Cu 3d": 5, "the rest": 15}, "shares_of_the_highest_filled_state_percent": {"S 3p": 55, "Cu 3d": 36, "As 4p": 5, "As 4s": 3, "the rest": 2}, "shares_of_the_lowest_empty_state_percent": {"S 3p": 37, "As 4p": 34, "As 4s": 8, "Cu 3d": 5, "the rest": 17}}, "structure": {"cell": {"a": 13.941, "c": 9.139}, "sites": [["Cu", "18f", 0.0109, 0.2882, 0.2099], ["As", "18f", 0.0344, 0.1572, 0.8009], ["S", "18f", 0.0214, 0.429, 0.3441], ["S", "18f", 0.0348, 0.1605, 0.3259]], "relaxed_in": "r²SCAN", "starting_structure": "a calculated one from the Alexandria database"}, "ground_state": {"method": "r²SCAN", "program": "our DFT code", "energy_above_hull_meV_per_atom": 106, "magnetic_order": "none"}, "notes_on_the_results": {"notes": ["Part of As 4p lies far down, among the s bands, which pull its lower mark down to −12.7 eV, and can pull its centre too, which comes out at −5.18 eV, so neither is given as a value.", "The remaining notes are on the crystal's structure and ground state.", "Another structure of this formula, one built by analogy with a form of CuSbS₂, in space group Pnma, lies 50 meV per atom below the crystal."]}, "run_times": {"this_property": ["Our DFT code, r²SCAN single point with density of states (24 atoms, 4×4×4 k-mesh, 8×8×8 k-mesh for the density of states): 79 s on 16 vCPUs (Intel Xeon)."]}}